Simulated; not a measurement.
{"property": "hyperfine couplings of a paramagnetic defect, as ESR and ENDOR would see them", "host": "β-Ga₂O₃", "formula": "Ga2O3", "defect": "Ag on a site of Ga", "symbol": "Ag_Ga", "charge": -1, "spin_S": "1/2", "lies_on": "site 2 of Ga's 2 kinds (6 O at a mean 2.00 Å in the crystal)", "method": "Every coupling is calculated by DFT, and not measured, in the plane-wave PAW program VASP 6.6.1 (a patched build), with the tensors as in Szász, Hornos, Marsman and Gali (Phys. Rev. B 88, 075202). Each is under its method's name: the screened hybrid HSE06; DD-PBE0, an unscreened hybrid with a share of 1/ε∞ = 0.265 of exact exchange (with ε∞ from r²SCAN in our DFT code); the meta-GGA r²SCAN; or the GGA PBEsol. With less exact exchange a trapped carrier tends to spread further. The cell has 170 sites, on r²SCAN's lattice from our DFT code, with the Γ point alone, a cutoff of 405 eV and the PAW files Ag_sv_GW, Ga_d_GW and O. The starting structure and the spin came from an earlier search over sites, shapes and spins, in r²SCAN and HSE06 in our DFT code. HSE06 relaxed it at that spin, aiming at forces under 0.05 eV/Å. Each method was then made self-consistent at that one structure and spin, from HSE06's orbitals. The contact term includes VASP's perturbative term for the core's polarisation at Ag and O, which VASP finds with a GGA's potential in every method. It leaves out the frozen core's polarisation at Ga. The calculation is scalar-relativistic, with no spin–orbit coupling, and so has no g shift and no orbital term. It has no vibrations either. Nuclear spins, moments and abundances are from EasySpin's table, after Stone (IAEA INDC(NDS)-0658 and 0650).", "lab_check": "For transition-metal guests' own nuclei, the method missed its check against 28 measured couplings: HSE06's median error in a coupling's size was 39%, with 8 within 30%. DD-PBE0's was 39%, r²SCAN's 51% and PBEsol's 48%. Even the 16 d³ and d⁵ ions of V to Fe, which have little orbital moment, were all too small in size in HSE06, by 30 to 57%. The 5 d⁷ and d⁸ ions of Co, Ni and Cu, whose orbital term is left out, were all too large, by 15 to 216%. For nuclei other than transition-metal guests' own, the method passed its check against 73 measured couplings of 45 centres: HSE06's median error in a coupling's size was 7%, with 65 within 30%. DD-PBE0's was 7%, r²SCAN's 10% and PBEsol's 19%. HSE06's median error in 16 measured quadrupole couplings' sizes was 8%, and 58 of 71 centres had the point group of their source's model. Signs weren't checked, and many of the measured values were read from abstracts or from others' tables. Another 8 measured centres have no finished calculation.", "known_error": "In tests in HSE06 on a few centres, the largest coupling of the atom with the most spin changed by up to 7% in a cell twice as large (5 centres, in SiC, AlN, Si₃N₄ and HfO₂), by up to 3% with a higher cutoff and finer grids (9 centres), and by under 1% when relaxed further (10). In the first two of those tests, weaker couplings changed by up to 11% and 6%. All of those were at the Γ point. For five more centres in smaller cells of InGaZnO₄, In₂O₃ and ZnO, three of them at a mean-value point, the higher cutoff and finer grids changed none by over 4%. In narrower gaps the spin reaches further, and the errors are larger: for Se⁺ in Si, in PBEsol, 512 sites on a mesh changed the nearest Si's coupling by about 20%, and a weaker one by over a factor of two. Each PAW file was tested on a few small radicals or free ions, against all-electron X2C in PySCF in the same functional, with the coupling's operator by our own code. Each isotope below has VASP's error in a for the worst test with s-like spin, and for the worst with pure p or d spin, whose a comes from polarisation alone, where there was such a test. Those errors are percentages of the all-electron HSE06 value, and a positive one lies on the side away from zero. With p or d spin, much of r²SCAN's and PBEsol's difference from HSE06 in a is this error in the core's treatment, so b and the atoms' spins compare the functionals more fairly. The field gradients weren't tested in that way. Quadrupole couplings of B, Zn, Ga, Ge and In may be somewhat off. Searching 47 defects again, with three times the random moves, found a state that was over 0.1 eV lower at 5 of their 154 stable charges (3%), all in oxides.", "definitions": "Couplings are for H = S·A·I, with the state's whole spin S, and include the sign of the isotope's magnetic moment. The isotropic part a is the contact term. The axial part b is half of the dipolar principal value of largest size, so an axial tensor has a + 2b along its axis and a − b across it. At g = 2, 28.0 MHz splits a line by 1 mT. Vzz is the electric field gradient's principal value of largest size, and η is |Vxx − Vyy|/|Vzz|. In the methods other than HSE06, b and Vzz are from the principal values whose axes lie nearest to HSE06's. An atom's spin is the net spin, in electrons, of all the space that is nearer to it than to any other atom, so a vacancy's is shared among its neighbours. The parts by angular momentum are those within its PAW sphere, which misses much of a diffuse orbital and can take in some of a neighbour's. Places are in Å from the defect's middle. They and the axes are in the Cartesian frame of the primitive cell below. A small v is a vacancy.", "notes": ["Spin lies in the d shell of Ag. Except in high-spin d⁵ and octahedral d³, the missing orbital term can change its couplings by up to a factor of three, or even their sign."], "structure_in_HSE06": {"in_words": "One Ag lies on a 6-fold site of Ga, with 6 O at 2.08 to 2.41 Å.", "atoms_as_element_x_y_z_spin": ["Ag 0.00 0.00 0.00 0.56", "O -2.04 -0.01 -0.38 0.10", "O 1.99 -0.02 0.79 0.12", "O 0.45 -1.73 -1.19 0.12", "O -0.13 1.68 1.49 0.08", "O 0.57 1.84 -1.28 0.00", "O -0.12 -1.81 1.59 0.00"]}, "spin_on_all_atoms_by_element": {"HSE06": {"Ag": 0.56, "Ga": 0.0, "O": 0.44}, "DD-PBE0": {"Ag": 0.57, "Ga": 0.0, "O": 0.43}, "r²SCAN": {"Ag": 0.51, "Ga": 0.01, "O": 0.48}, "PBEsol": {"Ag": 0.47, "Ga": 0.01, "O": 0.51}}, "isotopes": {"¹⁰⁷Ag": {"I": "1/2", "γ/2π_MHz/T": -1.731, "natural_abundance_percent": 51.839, "tests_on_radicals": {"with pure d spin": {"all_electron_a_in_HSE06_MHz": 108, "VASP's_error_percent": {"HSE06": 2}}, "with s-like spin": {"all_electron_a_in_HSE06_MHz": -1759, "VASP's_error_percent": {"HSE06": 1, "r²SCAN": 1, "PBEsol": 0}}, "VASP's_error_in_b_in_HSE06_percent": 1}}, "¹⁷O": {"I": "5/2", "γ/2π_MHz/T": -5.774, "Q_barn": -0.0256, "natural_abundance_percent": 0.038, "tests_on_radicals": {"with s-like spin": {"all_electron_a_in_HSE06_MHz": -275, "VASP's_error_percent": {"HSE06": 3, "r²SCAN": 15, "PBEsol": 6}}, "with pure p spin": {"all_electron_a_in_HSE06_MHz": -58.8, "VASP's_error_percent": {"HSE06": 5, "r²SCAN": 69, "PBEsol": 19}}, "VASP's_error_in_b_in_HSE06_percent": 2}}, "⁶⁹Ga": {"I": "3/2", "γ/2π_MHz/T": 10.248, "Q_barn": 0.171, "natural_abundance_percent": 60.108, "tests_on_radicals": {"with s-like spin": {"all_electron_a_in_HSE06_MHz": 1783, "VASP's_error_percent": {"HSE06": -1, "r²SCAN": -3, "PBEsol": 0}}, "with pure p spin": {"all_electron_a_in_HSE06_MHz": -310, "VASP's_error_percent": {"HSE06": 22, "r²SCAN": 31, "PBEsol": 5}}, "VASP's_error_in_b_in_HSE06_percent": -2}}}, "about_the_shells": "No symmetry was imposed on the runs. The approximate point group has those of the crystal's operations that keep the nearby atoms within 0.07 Å (0.2 Å in a flexible network, if its bonds match), and the main spins and their couplings within 15%, in HSE06 or on a mesh if one was run. Spins and tensors are averaged over it, since the supercell and its k-point often have less symmetry than the defect. Where they split like nuclei by more than that, the group found is too low. A shell is the nuclei of one element that lie about as far from the defect's middle and whose principal values match within about 5% of the largest, by symmetry or by chance. Its values are their mean, and its place, neighbours and axis are those of one of them. Only the defect's own atoms, those with the most spin and the most strongly coupled are given, and none that lies nearly as close to the defect's image in the next cell. The values are for one frozen structure, whose spin can be gathered on fewer atoms than ESR finds. A real centre that hops or tunnels between like distortions shows their average, and one on another of the host's sites may differ.", "approximate_point_group": "C1", "shells": [{"nucleus": "¹⁰⁷Ag", "count": 1, "role": "the defect's own and the one with the most spin in HSE06", "place_Å": "0.00 0.00 0.00", "neighbours": "6 O at 2.08 to 2.41 Å", "spin_on_each_atom": {"HSE06": 0.558, "DD-PBE0": 0.566, "r²SCAN": 0.511, "PBEsol": 0.475}, "spin_in_its_sphere_in_HSE06": {"s": -0.004, "p": -0.004, "d": 0.576}, "isotropic_a_MHz": {"HSE06": 109, "DD-PBE0": 113, "r²SCAN": 101, "PBEsol": 56.9}, "core's_part_of_a_in_HSE06_MHz": 22.4, "axial_b_MHz": {"HSE06": 36.4, "DD-PBE0": 36.8, "r²SCAN": 32.5, "PBEsol": 31.3}, "principal_values_in_HSE06_MHz": [182, 91.8, 54.0], "axis_of_b_in_HSE06": "-0.21 -0.60 0.77"}, {"nucleus": "¹⁷O", "count": 1, "place_Å": "-2.04 -0.01 -0.38", "from_the_nearest_atom_with_the_most_spin_Å": 2.08, "neighbours": "2 Ga at 1.80 Å and 1 Ag at 2.08 Å", "spin_on_each_atom": {"HSE06": 0.096, "DD-PBE0": 0.095, "r²SCAN": 0.102, "PBEsol": 0.103}, "spin_in_its_sphere_in_HSE06": {"s": 0.01, "p": 0.078}, "isotropic_a_MHz": {"HSE06": -79.8, "DD-PBE0": -80.0, "r²SCAN": -83.1, "PBEsol": -75.6}, "core's_part_of_a_in_HSE06_MHz": 12.0, "axial_b_MHz": {"HSE06": -15.8, "DD-PBE0": -15.7, "r²SCAN": -16.5, "PBEsol": -15.8}, "principal_values_in_HSE06_MHz": [-111, -64.1, -63.9], "axis_of_b_in_HSE06": "1.00 -0.01 0.08", "quadrupole_coupling_eQVzz/h_MHz": {"HSE06": 7.11, "DD-PBE0": 7.08, "r²SCAN": 7.02, "PBEsol": 7.14}, "η_in_HSE06": 0.03}, {"nucleus": "¹⁷O", "count": 1, "place_Å": "1.99 -0.02 0.79", "from_the_nearest_atom_with_the_most_spin_Å": 2.14, "neighbours": "3 Ga at 1.85 to 2.07 Å and 1 Ag at 2.14 Å", "spin_on_each_atom": {"HSE06": 0.125, "DD-PBE0": 0.123, "r²SCAN": 0.135, "PBEsol": 0.138}, "spin_in_its_sphere_in_HSE06": {"s": 0.007, "p": 0.108}, "isotropic_a_MHz": {"HSE06": -55.4, "DD-PBE0": -55.8, "r²SCAN": -59.1, "PBEsol": -46.8}, "core's_part_of_a_in_HSE06_MHz": 17.9, "axial_b_MHz": {"HSE06": -21.6, "DD-PBE0": -21.4, "r²SCAN": -22.8, "PBEsol": -22.2}, "principal_values_in_HSE06_MHz": [-98.5, -33.9, -33.8], "axis_of_b_in_HSE06": "0.88 0.00 0.48", "quadrupole_coupling_eQVzz/h_MHz": {"HSE06": -2.16, "DD-PBE0": -2.17, "r²SCAN": -2.03, "PBEsol": -2.02}, "η_in_HSE06": 0.17}, {"nucleus": "¹⁷O", "count": 1, "place_Å": "0.45 -1.73 -1.19", "from_the_nearest_atom_with_the_most_spin_Å": 2.15, "neighbours": "2 Ga at 1.81 to 1.90 Å and 1 Ag at 2.15 Å", "spin_on_each_atom": {"HSE06": 0.12, "DD-PBE0": 0.118, "r²SCAN": 0.128, "PBEsol": 0.13}, "spin_in_its_sphere_in_HSE06": {"s": 0.006, "p": 0.105}, "isotropic_a_MHz": {"HSE06": -46.3, "DD-PBE0": -46.9, "r²SCAN": -49.4, "PBEsol": -37.5}, "core's_part_of_a_in_HSE06_MHz": 17.2, "axial_b_MHz": {"HSE06": -20.8, "DD-PBE0": -20.6, "r²SCAN": -21.7, "PBEsol": -20.8}, "principal_values_in_HSE06_MHz": [-88.0, -25.6, -25.5], "axis_of_b_in_HSE06": "-0.31 0.83 0.47", "quadrupole_coupling_eQVzz/h_MHz": {"HSE06": 4.77, "DD-PBE0": 4.75, "r²SCAN": 4.63, "PBEsol": 4.74}, "η_in_HSE06": 0.64}, {"nucleus": "¹⁷O", "count": 1, "place_Å": "-0.13 1.68 1.49", "from_the_nearest_atom_with_the_most_spin_Å": 2.25, "neighbours": "3 Ga at 1.85 to 2.04 Å and 1 Ag at 2.25 Å", "spin_on_each_atom": {"HSE06": 0.076, "DD-PBE0": 0.075, "r²SCAN": 0.083, "PBEsol": 0.087}, "spin_in_its_sphere_in_HSE06": {"s": 0.005, "p": 0.067}, "isotropic_a_MHz": {"HSE06": -38.2, "DD-PBE0": -38.6, "r²SCAN": -39.9, "PBEsol": -32.9}, "core's_part_of_a_in_HSE06_MHz": 11.0, "axial_b_MHz": {"HSE06": -13.5, "DD-PBE0": -13.4, "r²SCAN": -14.3, "PBEsol": -14.2}, "principal_values_in_HSE06_MHz": [-65.3, -24.7, -24.7], "axis_of_b_in_HSE06": "0.07 0.78 0.62", "quadrupole_coupling_eQVzz/h_MHz": {"HSE06": -2.8, "DD-PBE0": -2.8, "r²SCAN": -2.7, "PBEsol": -2.67}, "η_in_HSE06": 0.68}, {"nucleus": "⁶⁹Ga", "count": 1, "place_Å": "1.73 1.52 2.13", "from_the_nearest_atom_with_the_most_spin_Å": 3.14, "neighbours": "6 O at 1.95 to 2.10 Å", "spin_on_each_atom": {"HSE06": -0.002, "DD-PBE0": -0.002, "r²SCAN": -0.002, "PBEsol": -0.001}, "spin_in_its_sphere_in_HSE06": {"s": -0.001, "p": -0.001}, "isotropic_a_MHz": {"HSE06": -19.9, "DD-PBE0": -19.7, "r²SCAN": -22.7, "PBEsol": -20.7}, "axial_b_MHz": {"HSE06": -0.21, "DD-PBE0": -0.2, "r²SCAN": -0.21, "PBEsol": -0.33}, "principal_values_in_HSE06_MHz": [-20.3, -19.7, -19.7], "axis_of_b_in_HSE06": "-0.33 -0.41 0.85", "quadrupole_coupling_eQVzz/h_MHz": {"HSE06": 14.4, "DD-PBE0": 14.5, "r²SCAN": 13.9, "PBEsol": 13.8}, "η_in_HSE06": 0.38}, {"nucleus": "⁶⁹Ga", "count": 1, "place_Å": "0.00 -3.08 0.07", "from_the_nearest_atom_with_the_most_spin_Å": 3.08, "neighbours": "6 O at 1.90 to 2.09 Å", "spin_on_each_atom": {"HSE06": -0.001, "DD-PBE0": -0.001, "r²SCAN": -0.001, "PBEsol": 0.0}, "spin_in_its_sphere_in_HSE06": {"s": -0.001, "p": -0.001}, "isotropic_a_MHz": {"HSE06": -14.2, "DD-PBE0": -14.1, "r²SCAN": -15.9, "PBEsol": -12.6}, "axial_b_MHz": {"HSE06": 0.33, "DD-PBE0": 0.34, "r²SCAN": 0.33, "PBEsol": 0.29}, "principal_values_in_HSE06_MHz": [-14.9, -14.3, -13.6], "quadrupole_coupling_eQVzz/h_MHz": {"HSE06": 8.05, "DD-PBE0": 8.09, "r²SCAN": 7.66, "PBEsol": 7.46}, "η_in_HSE06": 0.2}, {"nucleus": "⁶⁹Ga", "count": 1, "place_Å": "-0.10 -1.54 -2.90", "from_the_nearest_atom_with_the_most_spin_Å": 3.29, "neighbours": "4 O at 1.81 to 1.87 Å", "spin_on_each_atom": {"HSE06": 0.001, "DD-PBE0": 0.001, "r²SCAN": 0.001, "PBEsol": 0.002}, "spin_in_its_sphere_in_HSE06": {"s": -0.001, "d": 0.001}, "isotropic_a_MHz": {"HSE06": -12.8, "DD-PBE0": -12.8, "r²SCAN": -14.3, "PBEsol": -8.72}, "axial_b_MHz": {"HSE06": 1.11, "DD-PBE0": 1.09, "r²SCAN": 1.34, "PBEsol": 1.54}, "principal_values_in_HSE06_MHz": [-14.4, -13.4, -10.6], "axis_of_b_in_HSE06": "-0.57 0.64 -0.51", "quadrupole_coupling_eQVzz/h_MHz": {"HSE06": -18.4, "DD-PBE0": -18.5, "r²SCAN": -17.9, "PBEsol": -17.9}, "η_in_HSE06": 0.72}], "agreement_between_methods": {"about": "Each is against HSE06. The overlap is 1 − Σ|s − s′|/Σ(|s| + |s′|) over all atoms, and is 1 where their spins are the same. The counts and the mean are over the shells above that have a principal value of 5 MHz or more in HSE06, and the mean is of the changes' sizes, in the principal value whose axis lies nearest to that of HSE06's largest. DD-PBE0 has nearly HSE06's share of exact exchange in this host, so their agreement is little test.", "DD-PBE0": {"overlap_of_the_atoms'_spins": 0.99, "shells_with_the_same_sign_of_a": "8 of 8", "same_strongest_shell": true, "mean_change_in_the_largest_principal_value_percent": 1}, "r²SCAN": {"overlap_of_the_atoms'_spins": 0.95, "shells_with_the_same_sign_of_a": "8 of 8", "same_strongest_shell": true, "mean_change_in_the_largest_principal_value_percent": 8}, "PBEsol": {"overlap_of_the_atoms'_spins": 0.92, "shells_with_the_same_sign_of_a": "8 of 8", "same_strongest_shell": true, "mean_change_in_the_largest_principal_value_percent": 13}}, "host_crystal": {"space_group": "C2/m", "primitive_cell_Å": ["0.0000 3.0398 0.0000", "-1.3888 0.0000 5.6410", "6.1283 -1.5199 0.0022"], "supercell_matrix": [[-2, -2, -1], [-4, 1, 0], [1, -1, -2]], "nearest_image_Å": 12.6}, "run_times": ["a rough start in PBEsol or PBEsol+U, an HSE06 relaxation, and the couplings in HSE06 and then in the three other methods, in VASP (170 atoms): 11,898 s on 32 vCPUs (Intel Xeon)."]}